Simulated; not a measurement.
{"formula": "RuSe2", "space_group": "Pa-3", "property": "relaxed structure and ground state", "method": {"name": "LDA", "program": "dft", "in_general": "The crystal is relaxed with density functional theory in a plane-wave PAW code, using LDA, the local density approximation, with spin. DFT starts from a learned potential's guess (PET-MAD or PET-OMat) where that lies near the starting structure, and from the starting structure too where the guess goes far. A few collinear magnetic orders are tried wherever a moment survives, and the relaxation keeps the starting symmetry unless such an order lowers it. All this is at 0 K, for perfectly ordered crystals, without zero-point energy, spin–orbit coupling, a Hubbard U or long-range dispersion forces.", "caveats": ["Its PAW files were made for PBE, and in tests two programs' LDA formation energies typically differed by 0.01 eV per atom, and by 0.02 in oxides."]}, "values": {"volume_Å3_per_atom": 16.95, "density_g_per_cm3": 8.46, "formation_energy_eV_per_atom": -0.508, "band_gap_eV": 0.13, "least_direct_gap_eV": 0.53, "magnetic_order": "none"}, "structure": {"cell": {"a": 5.881}, "sites": [["Ru", "4a", 0, 0, 0], ["Se", "8c", 0.3786, 0.3786, 0.3786]], "relaxed_in": "LDA", "starting_structure": "a measured one from the Crystallography Open Database", "before_relaxation": {"space_group": "Pa-3", "cell": {"a": 5.934}, "sites": [["Ru", "4a", 0, 0, 0], ["Se", "8c", 0.3807, 0.3807, 0.3807]]}}, "measured": ["Measured at an unlisted temperature: a = 5.934 Å (Lutz et al., Acta Crystallographica C, 1990; COD 9014395). The relaxed volume is 2.7% smaller. In the measured cell, the relaxed fractional coordinates put every atom within 0.03 Å of its measured place."], "notes_on_the_results": {"notes": ["Relaxed RuSe₂: space group Pa-3, 12 atoms in the primitive cell, 16.95 Å³ per atom, 8.46 g/cm³", "Neighbours: Ru has 6 Se at 2.44 Å [RuSe₆ octahedron, angles 85 to 95°]. Se has 3 Ru at 2.44 Å and 1 Se at 2.47 Å.", "Formation energy: −0.508 eV per atom, from hcp Ru (space group P6_3/mmc) and trigonal Se (space group P3_121).", "Magnetism: no moments survive from a start with parallel spins.", "Band gap (LDA): 0.13 eV, indirect, from a point near k = (0.41, 0, 0) to Γ. The least direct gap is 0.53 eV, at Γ. Here k is in the reciprocal axes of the conventional cell."]}, "run_times": {"this_calculation": ["LDA single point, 5 runs (12 atoms): from 3 s (54 k-points, spin-polarised, light settings) to 7 s (250 k-points) on 4 vCPUs, summing to 25 s.", "LDA relaxation (12 atoms, 5×5×5 k-mesh, 5 steps): 6 s on 4 vCPUs (AMD EPYC).", "LDA single point with band energies, 2 runs (12 atoms, 108 k-points): 6 s (bands at 15 k-points) and 10 s (bands at 66 k-points) on 4 vCPUs (Intel Xeon).", "Together these used 3.1 vCPU-minutes."]}}